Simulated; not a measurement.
{"formula": "RhTiF6", "space_group": "P-1", "property": "electric field gradients and quadrupole couplings", "method": {"name": "r²SCAN+U (U = 1.4 eV on Ti)", "program": "dft", "known_error": "In our tests on 74 crystals, none a known magnet or with a U, 83 quadrupole couplings lay typically 10% from the measured ones, but small ones can be far off, and in four salts with nearly degenerate d orbitals Fe's Mössbauer splittings were mostly 1.6 to 3 times too large."}, "notes": ["The gradients are for atoms at rest. Vzz is the tensor's principal value of largest size. A coupling is the size of eQVzz/h, for the isotope's tabulated quadrupole moment Q (Stone, IAEA, INDC(NDS)-0833, 2021). A site's number counts its element's sites in the structure's order.", "The gradients are those of the magnetic state, whose order, uneven filling of the orbitals or slight distortion can give a site a gradient or an asymmetry that the structure's symmetry forbids. Where it makes a site's atoms differ, the largest is given. An NQR line leaves out the hyperfine field of that order, which would split it.", "The remaining notes are on the crystal's structure and ground state.", "r²SCAN+U can choose the wrong magnetic order, or give one to a crystal that really has none."], "caution": "The crystal's structure or ground state is in some doubt; see the notes after the results.", "structure": {"cell": {"a": 5.018, "b": 5.139, "c": 5.425, "alpha": 63.25, "beta": 89.66, "gamma": 61.3}, "sites": [["Rh", "1a", 0, 0, 0], ["Ti", "1f", 0.5, 0, 0.5], ["F", "2i", 0.1335, 0.134, 0.254], ["F", "2i", 0.2525, 0.1405, 0.7342], ["F", "2i", 0.4251, 0.437, 0.28]], "relaxed_in": "r²SCAN+U (U = 1.4 eV on Ti)", "starting_structure": "a calculated one from the Alexandria database"}, "values": {"sites": {"Rh": {"Vzz_1e21_V_per_m2": -16.7, "asymmetry": 0.03}, "Ti": {"Vzz_1e21_V_per_m2": -5.1, "asymmetry": 0.09, "Vzz_axis": "towards a neighbouring F", "isotope": "49Ti", "quadrupole_coupling_size_MHz": 30.5, "highest_NQR_line_MHz": 6.53}, "F1": {"Vzz_1e21_V_per_m2": 12.6, "asymmetry": 0.26}, "F2": {"Vzz_1e21_V_per_m2": 12.2, "asymmetry": 0.19}, "F3": {"Vzz_1e21_V_per_m2": 6.85, "asymmetry": 0.25}}}, "ground_state": {"method": "r²SCAN+U", "program": "dft", "energy_above_hull_meV_per_atom": 65, "magnetic_order": "antiferromagnetic"}, "notes_on_the_results": {"notes": ["The remaining notes are on the crystal's structure and ground state.", "The crystal has moments on Rh, which has no U, and in our tests on such compounds the gap in r²SCAN+U was typically a third of HSE06's.", "The ground state leaves out spin–orbit coupling, which is strong on Rh, and can change or remove the moments, and with them the order and any gap."]}, "run_times": {"this_property": ["r²SCAN+U single point with electric field gradients (16 atoms, 192 k-points, spin-polarised): 33 s on 16 vCPUs (AMD EPYC)."]}}